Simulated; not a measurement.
{"series": "the O 1s line of a film, from that of the amorphous SiO₂ beside it, by the film", "what_changes": "the film or its model, and with it the interfaces' bonds and dipoles", "about": "These values are gathered from the members' own records, and the series may have further members that aren't given here. A pair of members is compared in the methods that have both. The methods disagree on it if two put it in opposite orders, each by more than any stated margin, and it's otherwise too close to tell if one is within that margin. Signs are counted likewise. A percentage is null where the mean size is within the margin. Agreement between methods doesn't show that they're right.", "quantities": [{"quantity": "the shift between their mean lines, in eV", "methods_and_checks": [{"for": ["amorphous Al₂O₃, in a stack of Al₂O₃/SiO₂ on Si(001)", "amorphous HfO₂, in a stack of Al-doped HfO₂/SiO₂ on Si(001)", "amorphous HfO₂, in a stack of HfO₂/SiO₂ on Si(001)", "amorphous HfO₂, in a stack of HfO₂/SiO₂ on Si(001) (model 2)", "amorphous HfO₂, in a stack of HfO₂/SiO₂ on Si(110)", "amorphous HfO₂, in a stack of HfO₂/nitrided SiO₂ on Si(001)", "amorphous HfO₂, in a stack of La-doped HfO₂/SiO₂ on Si(001)", "amorphous Hf₀.₅Zr₀.₅O₂, in a stack of Hf₀.₅Zr₀.₅O₂/SiO₂ on Si(001)", "amorphous SiO₂ between interfaces 3 and 4, in a stack of Al-doped HfO₂/SiO₂ on Si(001)", "amorphous SiO₂ between interfaces 3 and 4, in a stack of Al₂O₃/SiO₂ on Si(001)", "amorphous SiO₂ between interfaces 3 and 4, in a stack of HfO₂/SiO₂ on Si(001)", "amorphous SiO₂ between interfaces 3 and 4, in a stack of HfO₂/SiO₂ on Si(001) (model 2)", "amorphous SiO₂ between interfaces 3 and 4, in a stack of HfO₂/SiO₂ on Si(110)", "amorphous SiO₂ between interfaces 3 and 4, in a stack of HfO₂/nitrided SiO₂ on Si(001)", "amorphous SiO₂ between interfaces 3 and 4, in a stack of Hf₀.₅Zr₀.₅O₂/SiO₂ on Si(001)", "amorphous SiO₂ between interfaces 3 and 4, in a stack of La-doped HfO₂/SiO₂ on Si(001)", "amorphous SiO₂ between interfaces 3 and 4, in a stack of ZrO₂/SiO₂ on Si(001)", "amorphous ZrO₂, in a stack of ZrO₂/SiO₂ on Si(001)"], "about": "XPS binding energies by ΔSCF in VASP 6.6.1, with plane waves to 420 eV and PAW potentials, in the screened hybrid HSE06, the meta-GGA r²SCAN and the GGA PBEsol, each self-consistent. A binding energy is the total energy with one core electron taken from one atom, less the ground state's, with the atoms held. The valence electrons relax about the hole. The hole is spherical and has no spin, and the other core electrons are frozen, so there are no multiplets, spin–orbit splittings, satellites or widths. The structures were relaxed beforehand in our DFT code's HSE06. The runs have the one k-point (¼, ¼, ¼). The electron leaves the cell, and the hole's periodic images are removed by this study's own solution of Komsa and Pasquarello's model, with the layers' calculated optical permittivities. That leaves a lone hole at its nearest interface, with the thick layer on each side going on for ever, and with any layer of under 8.5 Å between them as it is. No layer has free carriers. Each binding energy is calculated as a difference from the same line in a gas, and put on an absolute scale by the measured O 1s at 539.9 eV in H₂O (as given in Huang, J. Chem. Theory Comput., 20, 7990, 2024). A shift uses no measured value. The valence edge of Si is its bulk's, at the layer's middle in the clean stack, in each functional's own bands, and a crystal's includes spin–orbit coupling. Its distance from this cell's last filled level is our DFT code's, with r²SCAN's for PBEsol. A measurement from the Fermi level is higher by that level's height over the edge. Against measurements, this study's HSE06 values (r²SCAN's at metals) were off on average by 0.32 eV (28.4%) in 55 shifts of atoms at interfaces or defects (with the right sign in 50 of the 51 of 0.3 eV or more), 0.33 eV (12.1%) in 16 shifts between layers (with the right sign in 16 of the 16 of 0.3 eV or more) and 0.42 eV (42% of a typical shift of 1 eV) in 38 lines counted from another element's or from a metal's Fermi level. Our marks are 25% with nine right signs in ten for each of the first two groups, and 0.5 eV for the third. By those, the first misses. Without GeO₂'s values, whose miss led us to change Ge's PAW file, the first group was 0.29 eV (26.6%) off, and the first misses. 49 more measured values have no calculated one. A measured peak's assignment to a bonding is itself often inferred, and some were measured on another shell, as Ga's and Ge's 3d. Of the shifts in the first two groups, O's 12 were 0.50 eV (32.1%) off. As a test of the frozen core, HSE06's shifts between gas molecules were set against all-electron ΔSCF in PySCF: O 1s was, on average over 15 shifts, 0.02 eV (1%) off. Each value is a layer's mean, in one small model, and atoms of one bonding differ by a few tenths of an eV in a glass. The core is frozen but for the hole."}, {"for": ["amorphous HfO₂, in a stack of HfO₂/SiO₂ on Si₀.₅Ge₀.₅(001)", "amorphous SiO₂ between interfaces 3 and 4, in a stack of HfO₂/SiO₂ on Si₀.₅Ge₀.₅(001)"], "about": "XPS binding energies by ΔSCF in VASP 6.6.1, with plane waves to 420 eV and PAW potentials, in the screened hybrid HSE06, the meta-GGA r²SCAN and the GGA PBEsol, each self-consistent. A binding energy is the total energy with one core electron taken from one atom, less the ground state's, with the atoms held. The valence electrons relax about the hole. The hole is spherical and has no spin, and the other core electrons are frozen, so there are no multiplets, spin–orbit splittings, satellites or widths. The structures were relaxed beforehand in our DFT code's HSE06. The runs have the one k-point (¼, ¼, ¼). The electron leaves the cell, and the hole's periodic images are removed by this study's own solution of Komsa and Pasquarello's model, with the layers' calculated optical permittivities. That leaves a lone hole at its nearest interface, with the thick layer on each side going on for ever, and with any layer of under 8.5 Å between them as it is. No layer has free carriers. Each binding energy is calculated as a difference from the same line in a gas, and put on an absolute scale by the measured O 1s at 539.9 eV in H₂O (as given in Huang, J. Chem. Theory Comput., 20, 7990, 2024). A shift uses no measured value. The valence edge of Si₀.₅Ge₀.₅ is its bulk's, at the layer's middle in the clean stack, in each functional's own bands, and a crystal's includes spin–orbit coupling. Its distance from this cell's last filled level is our DFT code's, with r²SCAN's for PBEsol. A measurement from the Fermi level is higher by that level's height over the edge. Against measurements, this study's HSE06 values (r²SCAN's at metals) were off on average by 0.32 eV (28.4%) in 55 shifts of atoms at interfaces or defects (with the right sign in 50 of the 51 of 0.3 eV or more), 0.33 eV (12.1%) in 16 shifts between layers (with the right sign in 16 of the 16 of 0.3 eV or more) and 0.42 eV (42% of a typical shift of 1 eV) in 38 lines counted from another element's or from a metal's Fermi level. Our marks are 25% with nine right signs in ten for each of the first two groups, and 0.5 eV for the third. By those, the first misses. Without GeO₂'s values, whose miss led us to change Ge's PAW file, the first group was 0.29 eV (26.6%) off, and the first misses. 49 more measured values have no calculated one. A measured peak's assignment to a bonding is itself often inferred, and some were measured on another shell, as Ga's and Ge's 3d. Of the shifts in the first two groups, O's 12 were 0.50 eV (32.1%) off. As a test of the frozen core, HSE06's shifts between gas molecules were set against all-electron ΔSCF in PySCF: O 1s was, on average over 15 shifts, 0.02 eV (1%) off. Each value is a layer's mean, in one small model, and atoms of one bonding differ by a few tenths of an eV in a glass. The core is frozen but for the hole."}, {"for": ["amorphous HfO₂, in a stack of HfO₂/SiO₂ on Si₀.₇₅Ge₀.₂₅(001)", "amorphous SiO₂ between interfaces 3 and 4, in a stack of HfO₂/SiO₂ on Si₀.₇₅Ge₀.₂₅(001)"], "about": "XPS binding energies by ΔSCF in VASP 6.6.1, with plane waves to 420 eV and PAW potentials, in the screened hybrid HSE06, the meta-GGA r²SCAN and the GGA PBEsol, each self-consistent. A binding energy is the total energy with one core electron taken from one atom, less the ground state's, with the atoms held. The valence electrons relax about the hole. The hole is spherical and has no spin, and the other core electrons are frozen, so there are no multiplets, spin–orbit splittings, satellites or widths. The structures were relaxed beforehand in our DFT code's HSE06. The runs have the one k-point (¼, ¼, ¼). The electron leaves the cell, and the hole's periodic images are removed by this study's own solution of Komsa and Pasquarello's model, with the layers' calculated optical permittivities. That leaves a lone hole at its nearest interface, with the thick layer on each side going on for ever, and with any layer of under 8.5 Å between them as it is. No layer has free carriers. Each binding energy is calculated as a difference from the same line in a gas, and put on an absolute scale by the measured O 1s at 539.9 eV in H₂O (as given in Huang, J. Chem. Theory Comput., 20, 7990, 2024). A shift uses no measured value. The valence edge of Si₀.₇₅Ge₀.₂₅ is its bulk's, at the layer's middle in the clean stack, in each functional's own bands, and a crystal's includes spin–orbit coupling. Its distance from this cell's last filled level is our DFT code's, with r²SCAN's for PBEsol. A measurement from the Fermi level is higher by that level's height over the edge. Against measurements, this study's HSE06 values (r²SCAN's at metals) were off on average by 0.32 eV (28.4%) in 55 shifts of atoms at interfaces or defects (with the right sign in 50 of the 51 of 0.3 eV or more), 0.33 eV (12.1%) in 16 shifts between layers (with the right sign in 16 of the 16 of 0.3 eV or more) and 0.42 eV (42% of a typical shift of 1 eV) in 38 lines counted from another element's or from a metal's Fermi level. Our marks are 25% with nine right signs in ten for each of the first two groups, and 0.5 eV for the third. By those, the first misses. Without GeO₂'s values, whose miss led us to change Ge's PAW file, the first group was 0.29 eV (26.6%) off, and the first misses. 49 more measured values have no calculated one. A measured peak's assignment to a bonding is itself often inferred, and some were measured on another shell, as Ga's and Ge's 3d. Of the shifts in the first two groups, O's 12 were 0.50 eV (32.1%) off. As a test of the frozen core, HSE06's shifts between gas molecules were set against all-electron ΔSCF in PySCF: O 1s was, on average over 15 shifts, 0.02 eV (1%) off. Each value is a layer's mean, in one small model, and atoms of one bonding differ by a few tenths of an eV in a glass. The core is frozen but for the hole."}], "members": [{"member": "amorphous Al₂O₃, in a stack of Al₂O₃/SiO₂ on Si(001)", "note": "In our DFT code's HSE06 its barrier for holes from Si into amorphous SiO₂, as a mean over its interfaces, is 0.74 eV (17%) under the median of 4 laboratories' measurements.", "HSE06": -0.63, "r²SCAN": -0.63, "PBEsol": -0.6}, {"member": "amorphous HfO₂, in a stack of Al-doped HfO₂/SiO₂ on Si(001)", "HSE06": -0.98, "r²SCAN": -1.03, "PBEsol": -0.97}, {"member": "amorphous HfO₂, in a stack of HfO₂/SiO₂ on Si(001)", "note": "In our DFT code's HSE06 its barrier for holes from Si into amorphous SiO₂, as a mean over its interfaces, is 0.61 eV (14%) under the median of 4 laboratories' measurements. In our DFT code's HSE06 its barrier for holes from amorphous HfO₂ into amorphous SiO₂, as a mean over its interfaces, is 0.54 eV (53%) under the median of 2 laboratories' measurements.", "HSE06": -1.33, "r²SCAN": -1.4, "PBEsol": -1.32}, {"member": "amorphous HfO₂, in a stack of HfO₂/SiO₂ on Si(001) (model 2)", "note": "The disorder of so small a cell leaves a built-in field of about 0.6 V/nm in the film, in HSE06, which shifts its levels with depth. In our DFT code's HSE06 its barrier for holes from Si into amorphous SiO₂, as a mean over its interfaces, is 0.63 eV (14%) under the median of 4 laboratories' measurements. In our DFT code's HSE06 its barrier for holes from amorphous HfO₂ into amorphous SiO₂, as a mean over its interfaces, is 0.32 eV (32%) under the median of 2 laboratories' measurements.", "HSE06": -1.71, "r²SCAN": -1.77, "PBEsol": -1.64}, {"member": "amorphous HfO₂, in a stack of HfO₂/SiO₂ on Si(110)", "note": "In our DFT code's HSE06 its barrier for holes from Si into amorphous SiO₂, as a mean over its interfaces, is 0.91 eV (20%) under the median of 4 laboratories' measurements. In our DFT code's HSE06 its barrier for holes from amorphous HfO₂ into amorphous SiO₂, as a mean over its interfaces, is 0.26 eV (25%) under the median of 2 laboratories' measurements.", "HSE06": -1.73, "r²SCAN": -1.76, "PBEsol": -1.64}, {"member": "amorphous HfO₂, in a stack of HfO₂/SiO₂ on Si₀.₅Ge₀.₅(001)", "note": "In our DFT code's HSE06 its barrier for holes from amorphous HfO₂ into amorphous SiO₂, as a mean over its interfaces, is 0.54 eV (53%) under the median of 2 laboratories' measurements.", "HSE06": -1.42, "r²SCAN": -1.46, "PBEsol": -1.39}, {"member": "amorphous HfO₂, in a stack of HfO₂/SiO₂ on Si₀.₇₅Ge₀.₂₅(001)", "note": "In our DFT code's HSE06 its barrier for holes from amorphous HfO₂ into amorphous SiO₂, as a mean over its interfaces, is 0.54 eV (53%) under the median of 2 laboratories' measurements.", "HSE06": -1.34, "r²SCAN": -1.39, "PBEsol": -1.31}, {"member": "amorphous HfO₂, in a stack of HfO₂/nitrided SiO₂ on Si(001)", "HSE06": -1.16, "r²SCAN": -1.21, "PBEsol": -1.13}, {"member": "amorphous HfO₂, in a stack of La-doped HfO₂/SiO₂ on Si(001)", "HSE06": -2.17, "r²SCAN": -2.19, "PBEsol": -2.09}, {"member": "amorphous Hf₀.₅Zr₀.₅O₂, in a stack of Hf₀.₅Zr₀.₅O₂/SiO₂ on Si(001)", "note": "In our DFT code's HSE06 its barrier for holes from Si into amorphous SiO₂, as a mean over its interfaces, is 0.60 eV (13%) under the median of 4 laboratories' measurements.", "HSE06": -1.46, "r²SCAN": -1.52, "PBEsol": -1.44}, {"member": "amorphous SiO₂ between interfaces 3 and 4, in a stack of Al-doped HfO₂/SiO₂ on Si(001)", "HSE06": 0.17, "r²SCAN": 0.14, "PBEsol": 0.11}, {"member": "amorphous SiO₂ between interfaces 3 and 4, in a stack of Al₂O₃/SiO₂ on Si(001)", "note": "In our DFT code's HSE06 its barrier for holes from Si into amorphous SiO₂, as a mean over its interfaces, is 0.74 eV (17%) under the median of 4 laboratories' measurements.", "HSE06": -0.24, "r²SCAN": -0.24, "PBEsol": -0.21}, {"member": "amorphous SiO₂ between interfaces 3 and 4, in a stack of HfO₂/SiO₂ on Si(001)", "note": "In our DFT code's HSE06 its barrier for holes from Si into amorphous SiO₂, as a mean over its interfaces, is 0.61 eV (14%) under the median of 4 laboratories' measurements. In our DFT code's HSE06 its barrier for holes from amorphous HfO₂ into amorphous SiO₂, as a mean over its interfaces, is 0.54 eV (53%) under the median of 2 laboratories' measurements.", "HSE06": 0.06, "r²SCAN": 0.05, "PBEsol": 0.03}, {"member": "amorphous SiO₂ between interfaces 3 and 4, in a stack of HfO₂/SiO₂ on Si(001) (model 2)", "note": "The disorder of so small a cell leaves a built-in field of about 0.6 V/nm in the film, in HSE06, which shifts its levels with depth. In our DFT code's HSE06 its barrier for holes from Si into amorphous SiO₂, as a mean over its interfaces, is 0.63 eV (14%) under the median of 4 laboratories' measurements. In our DFT code's HSE06 its barrier for holes from amorphous HfO₂ into amorphous SiO₂, as a mean over its interfaces, is 0.32 eV (32%) under the median of 2 laboratories' measurements.", "HSE06": -0.4, "r²SCAN": -0.38, "PBEsol": -0.34}, {"member": "amorphous SiO₂ between interfaces 3 and 4, in a stack of HfO₂/SiO₂ on Si(110)", "note": "In our DFT code's HSE06 its barrier for holes from Si into amorphous SiO₂, as a mean over its interfaces, is 0.91 eV (20%) under the median of 4 laboratories' measurements. In our DFT code's HSE06 its barrier for holes from amorphous HfO₂ into amorphous SiO₂, as a mean over its interfaces, is 0.26 eV (25%) under the median of 2 laboratories' measurements.", "HSE06": -0.12, "r²SCAN": -0.11, "PBEsol": -0.07}, {"member": "amorphous SiO₂ between interfaces 3 and 4, in a stack of HfO₂/SiO₂ on Si₀.₅Ge₀.₅(001)", "note": "In our DFT code's HSE06 its barrier for holes from amorphous HfO₂ into amorphous SiO₂, as a mean over its interfaces, is 0.54 eV (53%) under the median of 2 laboratories' measurements.", "HSE06": -0.02, "r²SCAN": -0.03, "PBEsol": -0.04}, {"member": "amorphous SiO₂ between interfaces 3 and 4, in a stack of HfO₂/SiO₂ on Si₀.₇₅Ge₀.₂₅(001)", "note": "In our DFT code's HSE06 its barrier for holes from amorphous HfO₂ into amorphous SiO₂, as a mean over its interfaces, is 0.54 eV (53%) under the median of 2 laboratories' measurements.", "HSE06": 0.05, "r²SCAN": 0.04, "PBEsol": 0.03}, {"member": "amorphous SiO₂ between interfaces 3 and 4, in a stack of HfO₂/nitrided SiO₂ on Si(001)", "HSE06": 0.31, "r²SCAN": 0.31, "PBEsol": 0.29}, {"member": "amorphous SiO₂ between interfaces 3 and 4, in a stack of Hf₀.₅Zr₀.₅O₂/SiO₂ on Si(001)", "note": "In our DFT code's HSE06 its barrier for holes from Si into amorphous SiO₂, as a mean over its interfaces, is 0.60 eV (13%) under the median of 4 laboratories' measurements.", "HSE06": 0.0, "r²SCAN": -0.01, "PBEsol": -0.03}, {"member": "amorphous SiO₂ between interfaces 3 and 4, in a stack of La-doped HfO₂/SiO₂ on Si(001)", "HSE06": -0.21, "r²SCAN": -0.22, "PBEsol": -0.2}, {"member": "amorphous SiO₂ between interfaces 3 and 4, in a stack of ZrO₂/SiO₂ on Si(001)", "note": "In our DFT code's HSE06 its barrier for holes from Si into amorphous SiO₂, as a mean over its interfaces, is 0.61 eV (14%) under the median of 4 laboratories' measurements.", "HSE06": 0.04, "r²SCAN": 0.03, "PBEsol": 0.01}, {"member": "amorphous ZrO₂, in a stack of ZrO₂/SiO₂ on Si(001)", "note": "In our DFT code's HSE06 its barrier for holes from Si into amorphous SiO₂, as a mean over its interfaces, is 0.61 eV (14%) under the median of 4 laboratories' measurements.", "HSE06": -1.53, "r²SCAN": -1.6, "PBEsol": -1.51}], "agreement": {"margin": 0.1, "all methods": {"on_each_member's_sign": {"agree": 16, "disagree": 0, "too_close_to_tell": 6}, "on_each_pair's_order": {"agree": 205, "disagree": 0, "too_close_to_tell": 26}}, "r²SCAN against HSE06": {"on_each_member's_sign": {"agree": 17, "disagree": 0, "too_close_to_tell": 5}, "on_each_pair's_order": {"agree": 209, "disagree": 0, "too_close_to_tell": 22}, "mean_difference": -0.0255, "mean_absolute_difference_as_percent_of_the_mean_size": 3.6, "mean_absolute_difference_in_changes_between_members_as_percent_of_their_mean_size": 3.5}, "PBEsol against HSE06": {"on_each_member's_sign": {"agree": 16, "disagree": 0, "too_close_to_tell": 6}, "on_each_pair's_order": {"agree": 205, "disagree": 0, "too_close_to_tell": 26}, "mean_difference": 0.0164, "mean_absolute_difference_as_percent_of_the_mean_size": 4.6, "mean_absolute_difference_in_changes_between_members_as_percent_of_their_mean_size": 5.1}}}]}